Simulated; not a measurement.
{"formula": "LuYO2(O2)", "space_group": "Cm", "property": "shifts of the vibrations at Γ with pressure", "method": {"name": "harmonic modes at Γ, from force constants by perturbation theory in r²SCAN, in cells with 2% less and more volume, with the shape and atoms relaxed", "program": "The DFT code, with our own scripts for the modes and their slopes", "known_error": "In our tests on 14 insulators without moments, half of 62 measured slopes, all under 10 cm⁻¹ per GPa, were met within 0.4, and nine in ten within 1.1."}, "notes": ["A Grüneisen parameter is −d ln ν/d ln V, and a slope is that times the frequency over the bulk modulus, both at zero pressure and 0 K.", "In our tests, two codes' Grüneisen parameters differed by up to 0.15 for lines above 170 cm⁻¹, and mostly by up to 0.4 for those from 90 to 150, and none under 90 was compared. For a line near 90 cm⁻¹ that pressure softens fast, they were −5.9 and −4.4.", "Polar modes are taken at their transverse frequencies.", "The cell's angles change too, so the axes' changes needn't add up to the volume's.", "The remaining notes are on the crystal's structure and ground state.", "The gap in r²SCAN is typically 20 to 30% too narrow, by our tests."], "structure": {"cell": {"a": 6.77, "b": 3.65, "c": 6.103, "beta": 96.04}, "sites": [["Lu", "2a", 0, 0, 0], ["Y", "2a", 0.3635, 0, 0.457], ["O", "2a", 0.0346, 0, 0.3693], ["O", "2a", 0.327, 0, 0.0773], ["O", "2a", 0.5872, 0, 0.7842], ["O", "2a", 0.7745, 0, 0.6817]], "relaxed_in": "r²SCAN", "starting_structure": "a calculated one from the Alexandria database"}, "values": {"highest_mode_slope_cm-1_per_GPa": 4.1, "highest_mode_gruneisen_parameter": 0.75, "least_gruneisen_parameter_of_modes_from_50_cm-1": 0.75, "modes": [{"frequency_cm-1": 122, "symmetry": "A″", "allowed_in": "Raman and infrared", "gruneisen_parameter": 0.8, "slope_cm-1_per_GPa": 0.6, "kinetic_energy_and_motion": "Y 53%, Lu 38%"}, {"frequency_cm-1": 128, "symmetry": "A′", "allowed_in": "Raman and infrared", "gruneisen_parameter": 0.9, "slope_cm-1_per_GPa": 0.7, "kinetic_energy_and_motion": "Y 56%, Lu 39%"}, {"frequency_cm-1": 235, "symmetry": "A′", "allowed_in": "Raman and infrared", "gruneisen_parameter": 1.49, "slope_cm-1_per_GPa": 2.1, "kinetic_energy_and_motion": "Y 47%, Lu 43%"}, {"frequency_cm-1": 253, "symmetry": "A′", "allowed_in": "Raman and infrared", "gruneisen_parameter": 1.52, "slope_cm-1_per_GPa": 2.3, "kinetic_energy_and_motion": "O 86%; shifts O₂ groups"}, {"frequency_cm-1": 283, "symmetry": "A″", "allowed_in": "Raman and infrared", "gruneisen_parameter": 2.74, "slope_cm-1_per_GPa": 4.7, "kinetic_energy_and_motion": "O 85%; shifts O₂ groups"}, {"frequency_cm-1": 307, "symmetry": "A′", "allowed_in": "Raman and infrared", "gruneisen_parameter": 2.25, "slope_cm-1_per_GPa": 4.2, "kinetic_energy_and_motion": "O 74%, Y 24%; stretches Y–O and Lu–O"}, {"frequency_cm-1": 366, "symmetry": "A′", "allowed_in": "Raman and infrared", "gruneisen_parameter": 1.21, "slope_cm-1_per_GPa": 2.7, "kinetic_energy_and_motion": "O 99%; turns O₂ groups"}, {"frequency_cm-1": 370, "symmetry": "A″", "allowed_in": "Raman and infrared", "gruneisen_parameter": 1.5, "slope_cm-1_per_GPa": 3.4, "kinetic_energy_and_motion": "O 95%; turns O₂ groups"}, {"frequency_cm-1": 399, "symmetry": "A″", "allowed_in": "Raman and infrared", "gruneisen_parameter": 1.81, "slope_cm-1_per_GPa": 4.4, "kinetic_energy_and_motion": "O 94%; stretches Lu–O and Y–O"}, {"frequency_cm-1": 427, "symmetry": "A′", "allowed_in": "Raman and infrared", "gruneisen_parameter": 1.91, "slope_cm-1_per_GPa": 5.0, "kinetic_energy_and_motion": "O 94%; stretches Lu–O and Y–O"}, {"frequency_cm-1": 438, "symmetry": "A″", "allowed_in": "Raman and infrared", "gruneisen_parameter": 1.57, "slope_cm-1_per_GPa": 4.2, "kinetic_energy_and_motion": "O 97%; stretches Y–O"}, {"frequency_cm-1": 463, "symmetry": "A′", "allowed_in": "Raman and infrared", "gruneisen_parameter": 0.97, "slope_cm-1_per_GPa": 2.7, "kinetic_energy_and_motion": "O 98%; stretches Y–O"}, {"frequency_cm-1": 469, "symmetry": "A′", "allowed_in": "Raman and infrared", "gruneisen_parameter": 1.04, "slope_cm-1_per_GPa": 3.0, "kinetic_energy_and_motion": "O 99%; stretches Lu–O"}, {"frequency_cm-1": 477, "symmetry": "A′", "allowed_in": "Raman and infrared", "gruneisen_parameter": 1.61, "slope_cm-1_per_GPa": 4.7, "kinetic_energy_and_motion": "O 97%; stretches Y–O and Lu–O"}, {"frequency_cm-1": 908, "symmetry": "A′", "allowed_in": "Raman and infrared", "gruneisen_parameter": 0.75, "slope_cm-1_per_GPa": 4.1, "kinetic_energy_and_motion": "O 100%; stretches O–O"}], "bulk_modulus_GPa": 164, "percent_change_of_axes_for_1_percent_of_volume": {"a": 0.32, "b": 0.27, "c": 0.4}}, "ground_state": {"method": "r²SCAN", "program": "dft", "energy_above_hull_meV_per_atom": 17, "magnetic_order": "none"}, "notes_on_the_results": {"notes": ["A separate calculation of its harmonic spectrum, by frozen waves, found no imaginary mode at its own wavevectors."]}, "run_times": {"this_property": ["r²SCAN relaxation in a fixed cell, 9 runs (6 atoms, 480 k-points): from 9 s (2 steps) to 18 s (5 steps) on 16 vCPUs, summing to 1.9 min.", "r²SCAN DFPT Γ-point phonons with their ground state, 3 runs (6 atoms, 128 k-points): 10 to 15 s each on 16 vCPUs, summing to 35 s.", "Together these used 40 vCPU-minutes."]}}